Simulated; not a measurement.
{"formula": "Ca3GeO", "space_group": "Pm-3m", "property": "point defect", "of": {"defect": "La on Ca's site"}, "method": {"name": "r²SCAN supercell at one k-point, searched from several starting structures in PBEsol, corrected for its size, and set against HSE06's band edges", "program": "VASP 6.6.1, with our DFT code for the band edges and the permittivity, and pydefect 0.10.1 for the correction", "known_error": "Twenty donors' levels were 0.15 eV from measured ones on average, but the seven deeper than 0.1 eV were 0.4 off and the worst 1.4; formation energies were 0.5 eV off for Schottky and Frenkel pairs, nearly all in halides, and a like calculation of neutral oxygen vacancies was 0.8 eV off."}, "notes": ["Where La has a partly filled d or f shell, its levels are less sure, since r²SCAN misplaces such a shell.", "O₂ is taken as no richer than at 1000 K and 1 bar, and all else is at 0 K.", "A DX centre isn't ruled out, since the search has missed that deep state of charge −1 in other such donors. Only the nearest neighbours are listed, so longer bonds may be left out.", "The remaining notes are on the crystal's structure and ground state.", "A measured crystal that otherwise matches it is reported with a distortion to a lower symmetry, which the calculated one lacks."], "caution": "Some of these results are doubtful; see the notes after them.", "values": {"host_band_gap_eV": 0.49, "stable_charges": [1, 0], "transition_levels": [{"charges": "+1/0", "above_valence_band_eV": 0.48, "below_conduction_band_eV": 0.0, "kind": "shallow donor"}], "formation_energy_with_fermi_level_at_valence_band_top_eV": {"+1": 0.25, "0": 0.74}, "formation_energy_with_fermi_level_in_mid_gap_eV": 0.49, "growth_for_these_energies": {"favours_the_defect": "most", "chemical_potentials_from_elements_at_0_K_eV": {"La": 0.0, "Ca": 0.0}, "in_equilibrium_with": ["elemental Ca", "solid CaO from the Materials Project", "solid La₄Ge₃ (structure by analogy)"]}}, "structure": {"cell": {"a": 4.705}, "sites": [["Ca", "3c", 0, 0.5, 0.5], ["Ge", "1a", 0, 0, 0], ["O", "1b", 0.5, 0.5, 0.5]], "relaxed_in": "r²SCAN", "starting_structure": "a calculated one from the Materials Project"}, "ground_state": {"method": "r²SCAN", "program": "our DFT code", "energy_above_hull_meV_per_atom": 0, "magnetic_order": "none"}, "notes_on_the_results": {"notes": ["Charges from +1 to −1 were calculated, in a supercell of 50 atoms whose images lie 10.5 Å apart. There, at one mean-value k-point, away from Γ, VASP relaxed seven defect structures with PBEsol, and then, with r²SCAN, the best at each charge that the defect held. A relaxation stops, often at its first step in the second functional, once it is predicted to gain under 4 meV more in the first or 8 meV in the second, and that gain is counted. One that runs out of steps may have up to 50 meV left. The size correction (after Kumagai and Oba) uses a static permittivity of 31, from our DFT code's perturbation theory with r²SCAN. That functional gives this crystal a direct gap of only 0.24 eV, so the permittivity is a rough one, from a coarse k-mesh that avoids the points of high symmetry.", "Aligned by the mean electrostatic potential, HSE06's valence-band top lies 0.14 eV below r²SCAN's, and its conduction-band bottom 0.12 eV above r²SCAN's, whose gap is 0.23 eV with the supercell's settings. Unless it is said below, a deep level stays put while those edges move, so its depth changes by that edge's shift.", "The level (+1/0) is shallow: no deeper state of its electron was found by a search that began in PBEsol, and a hydrogen-like model with a calculated band mass of 0.17 free-electron masses binds it by under 0.01 eV.", "At a charge of +1, it has 2 O at 2.41 Å and 4 Ge at 3.28 Å, where Ca had 2 O at 2.35 Å and 4 Ge at 3.33 Å.", "Another form of this crystal is 2 meV per atom lower, so this one may be unstable to a distortion that this supercell can't hold.", "The remaining notes are on the crystal's structure and ground state.", "In r²SCAN, a gap as narrow as this crystal's is often half the real one, or less."]}, "run_times": {"this_property": ["Our DFT code, r²SCAN single point (5 atoms, 5×5×5 k-mesh): 4 s on 4 vCPUs (AMD EPYC).", "Our DFT code, HSE06 single point (5 atoms, 128 k-points): 9 s on 16 vCPUs (AMD EPYC).", "Our DFT code, HSE06 single point with band energies (5 atoms, 128 k-points, bands at 2 k-points): 20 s on 16 vCPUs (AMD EPYC).", "Our DFT code, r²SCAN single point with band energies (5 atoms, 256 k-points, bands at 4 k-points): 6 s on 4 vCPUs (AMD EPYC).", "Our DFT code, r²SCAN DFPT permittivity and Born charges with their ground state (5 atoms, 5×5×5 k-mesh): 36 s on 4 vCPUs (AMD EPYC).", "Our DFT code, r²SCAN DFPT Γ-point phonons with their ground state (5 atoms, 5×5×5 k-mesh): 2.2 min on 4 vCPUs (AMD EPYC).", "pydefect, finite-size charge corrections, 6 runs: 2 to 3 s each on 4 vCPUs (AMD EPYC), summing to 13 s.", "Its runs, timed or not, include those on the perfect crystal, and any on an element, but not those behind its hull of competing phases."]}}